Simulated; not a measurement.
{"fragment": "TaCl2", "formula": "TaCl2", "face": "TaSi₂(10-12)", "about": "Part of a network of reactions for the thermal atomic layer deposition of TaSi2 on itself. The slab was cut from the crystal at rev-vdW-DF2's lattice (a = 4.800, c = 6.586 Å), and is 7.6 Å thick, with its lowest 52% of atoms held and Si outermost. In rev-vdW-DF2 it had the lowest surface energy of 24 endings of 6 low-index faces that aren't polar, each in its smallest cell, at chemical potentials midway between those of the film's equilibria with its two neighbouring solids. In rev-vdW-DF2's tests of this slab with Cl, CO and an adatom, a finer k-mesh than the energies' moved an energy of adsorption by up to 0.009 eV (0.6%), a wider cell (where the site was the same) by 0.01 eV (0.7%), and more held layers by 0.06 eV (3.8%), where the percentages are of those energies' mean size.", "method": "Plane-wave PAW DFT. rev-vdW-DF2 made the structures and vibrations, from starts that learned potentials proposed, and r²SCAN+rVV10, optB88-vdW and RPBE are single points on those structures. optB88-vdW is close kin to rev-vdW-DF2, so their agreement shows little, and RPBE has no dispersion, so it binds large fragments too weakly. A star marks what is adsorbed. Each fragment is alone in its cell on a clean face, where a film that grows is crowded and rough. Energies are electronic, with no zero-point energy unless they say so. The slab is Ta27Si60, with its lowest 45 atoms held, in a cell of 1.53 nm² by 25 Å, with a dipole correction. Its k-mesh is 2×2 shifted for structures and 3×3 shifted for energies, which are extrapolated from a Gaussian smearing of 0.2 eV. Each energy had a search for lower electronic states. rev-vdW-DF2's also tested for a magnet, and the other methods have spin only where it found one. Free molecules and solids were relaxed in rev-vdW-DF2 too, in cells and meshes of their own, and each method has one cutoff for them and the slab. Atoms count as bonded within 1.22 times the sum of their covalent radii plus 0.1 Å, and hollows of different stacking aren't told apart. Wavenumbers are with the slab held still, so by the reduced mass the stretch of a bond to one of its atoms is too low, by up to about half where that atom is much the lighter.", "search": "The learned potential PET-MAD relaxed 112 starts, which were made by docking it at random sites. It then tried 64 changes to the lowest. Another learned potential relaxed 144 more starts. DFT relaxed 5 of the proposed structures.", "known_errors": ["Against 9 binding energies of H, O and small molecules on Ru, Rh and Ir, derived from measurements, the mean absolute error was 0.33 eV (29% of the mean size) in rev-vdW-DF2, 0.49 (43%) in r²SCAN+rVV10, 0.33 (29%) in optB88-vdW and 0.29 (25%) in RPBE. In rev-vdW-DF2, all of them were too strong. RPBE's error is mostly that of NH₃ and two alkanes, which it binds too weakly or not at all. In rev-vdW-DF2, 7 differences between them of over 0.2 eV (0.61 on average) were 25% off, and 100% had the right sign. So rev-vdW-DF2 missed our pass mark (0.2 eV and 25%, with differences under 50% off and 85% right in sign). Trends between faces are barely tested. No measured case had a halogen, a precursor or a large ligand, or was on Mo or a compound.", "In all 26 whole reactions that were checked against tabulated enthalpies (of metal halides, carbonyls and RuO₄), all four methods put the way from the gaseous precursor to the film too far uphill, by a mean 1.6 to 1.9 eV a molecule (47% to 57% of the mean size). Their spread doesn't show this error, and how it's shared among the steps is unknown.", "A random 75 early fragments were searched again, about three times as hard and from another seed. In rev-vdW-DF2 that found a state over 0.1 eV lower (3% of a mean formation energy) in 6 of them, by at most 0.8 eV. The larger ones among them had had about 50 to 65 starts on PET-MAD, where later ones have 112."], "first_starts_that_became_something_else_on_PET-MAD": {"TaCl* + Cl*": 5}, "formation_energy_eV": {"reaction": "Ta(solid) + 2 HCl(g) → TaCl2* + H2(g)", "rev-vdW-DF2": -2.91, "r²SCAN+rVV10": -3.14, "optB88-vdW": -2.99, "RPBE": -2.37, "range": "0.77 eV, 27% of their mean size (0.23 eV without RPBE)", "signs": "agree"}, "in_rev-vdW-DF2": {"bonded": "Ta to 5 Si and 2 Ta; Cl to 1 Ta", "bonds_to_the_slab_Å": {"Ta1–Si(s)": [2.56, 2.6, 2.66, 2.74, 3.21], "Ta1–Ta(s)": [3.03, 3.37], "Cl3–Ta(s)": [2.63]}, "own_bonds_Å": {"Ta1–Cl2": 2.31, "Ta1–Cl3": 2.52}, "bader_charge_e": 0.14, "bader_charges_e": {"Ta1": 1.31, "Cl2": -0.56, "Cl3": -0.6}, "work_function_eV": {"clean": 4.94, "with_it": 5.09}, "d_band_centre_of_the_bonded_atoms_when_clean_eV": 0.62, "largest_move_of_a_slab_atom_Å": 0.22, "wavenumbers_cm-1": "45 60 84 100 130 137 159 255 355", "poses_and_their_eV_above_it_on_the_structures_mesh": [["Ta to 5 Si and 2 Ta; Cl to 1 Ta", 0.0], ["Ta to 3 Si and 3 Ta; Cl to 2 Ta", 0.02], ["Ta to 5 Si and 2 Ta; Cl to 1 Ta", 0.06]], "structure_Å": "Ta1 0.00 0.00 0.97; Cl2 0.23 -1.04 3.03; Cl3 0.47 2.29 1.94; Si(s) -0.28 -0.06 -1.61; Ta(s) 0.51 2.49 -0.68; Ta(s) -2.69 -1.05 -0.75; Si(s) 1.53 -1.62 -0.63; Si(s) 2.34 0.69 -0.07; Si(s) -1.04 -2.86 -0.05; Si(s) -1.98 1.32 0.04"}, "run_times": ["a search for a fragment's poses with the learned potential PET-MAD (90 atoms): 541 s on 16 vCPUs (AMD EPYC).", "relaxations with a learned potential, and not DFT (90 atoms): 18 s on one shared H100.", "rev-vdW-DF2 relaxation of a slab, 6 runs (87 to 90 atoms): 36 to 227 s each on 16 vCPUs (AMD EPYC).", "rev-vdW-DF2 single point on a slab, with a search for lower electronic states, 4 runs (87 to 90 atoms): 24 to 328 s each on 16 vCPUs (AMD EPYC).", "r²SCAN+rVV10 single point on a slab, with a search for lower electronic states, 2 runs (87 to 90 atoms): 135 to 228 s each on 16 vCPUs (AMD EPYC).", "optB88-vdW single point on a slab, with a search for lower electronic states, 2 runs (87 to 90 atoms): 43 to 101 s each on 16 vCPUs (AMD EPYC).", "RPBE single point on a slab, with a search for lower electronic states, 2 runs (87 to 90 atoms): 48 to 69 s each on 16 vCPUs (AMD EPYC).", "rev-vdW-DF2 force constants of an adsorbate by finite differences in the DFT code (90 atoms): 458 s on 16 vCPUs (AMD EPYC)."]}